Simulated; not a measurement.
{"formula": "Rb2ZrF6", "space_group": "P-3m1", "property": "the electronic and static permittivities, Born charges and optical vibrations at Γ", "method": {"name": "the dielectric response, starting from the crystal as relaxed in r²SCANh", "program": "our DFT code", "run_in": "r²SCANh", "as_run": ["Our DFT code calculated the response to a field and the vibrations at Γ by perturbation theory in r²SCANh, for the relaxed crystal."], "by_quantity": ["birefringence: r²SCANh, of the electrons alone, at long wavelengths; in size", "refractive index: r²SCANh, of the electrons alone, at long wavelengths"], "in_general": "Perturbation theory gives the electronic permittivity and, except in most magnets, the Born charges. Where it can't take the ground state's functional, another stands in. Harmonic vibrations give the ions' part. Against measurements, r²SCAN's electronic permittivity was typically 5% off (HSE06's 2%), at worst 31% high or 66% low, and the top frequency 3%. Across 120 crystals, r²SCAN's static permittivity was typically 4% off below 20, and 21% above. Our DFT code gives the electrons' response and force constants. A repeat uses VASP. Our own scripts take slopes where runs give only forces or Berry phases, impose symmetry and sum rules, find the modes, and apply Gonze and Lee's formulas."}, "notes": ["Our DFT code calculated the response to a field and the vibrations at Γ by perturbation theory in r²SCANh, for the relaxed crystal."], "structure": {"cell": {"a": 6.122, "c": 4.76}, "sites": [["Rb", "2d", "1/3", "2/3", 0.3044], ["Zr", "1a", 0, 0, 0], ["F", "6i", 0.1589, 0.8411, 0.7697]], "relaxed_in": "r²SCANh", "starting_structure": "a measured one from the Crystallography Open Database"}, "values": {"electronic_permittivity": 2.11, "static_permittivity": 7.9, "refractive_index": 1.454, "birefringence": 0.018, "lowest_optical_vibration_at_Γ_in_cm⁻¹": 39, "highest_vibration_at_Γ_without_the_longitudinal_shift_in_cm⁻¹": 585, "highest_vibration_at_Γ_with_the_longitudinal_shift_in_cm⁻¹": 589}, "notes_on_the_results": {"notes": ["Electronic permittivity ε∞, with the ions held: 2.13 in the plane of a and b and 2.08 along c, with a mean of 2.11. Well below the gap and above the vibrations, the mean gives a refractive index of 1.454, and the birefringence is 0.018, with the lower index for a field along c.", "Born charges in e, as means over directions: Rb +1.27, Zr +4.37, F −1.15 (principal values −1.85, −0.82 and −0.78).", "Static permittivity, with the ions free and the cell held: 7.96 in the plane of a and b and 7.85 along c, with a mean of 7.92. Of the 5.81 that the ions add to the mean, 3.02 comes from the vibration at 88 cm⁻¹ (kinetic energy 53% Rb, 35% F and 12% Zr), 1.19 from that at 85 cm⁻¹ (54% Rb, 29% F and 17% Zr) and 0.52 from that at 163 cm⁻¹ (64% F and 35% Zr). The polar vibrations' mean frequency, weighted by what each adds and taken over inverse squares, is 100 cm⁻¹.", "Optical vibrations at Γ, without the longitudinal shift, in cm⁻¹: 39, 73, 75 (×2), 85 (×2), 85*, 88* (×2), 143* (×2), 150, 163*, 218* (×2), 231 (×2), 250, 469 (×2), 495*, 505* (×2), 585. Those marked * are infrared-active. The lowest one's kinetic energy is 100% F, and the highest one's 100% F. With the field that a long polar wave brings, the highest frequency in any direction is 589 cm⁻¹, and that vibration's kinetic energy is 68% F and 32% Zr."]}, "run_times": {"this_calculation": ["Our DFT code, r²SCANh DFPT Γ-point phonons with their ground state (9 atoms, 80 k-points): 4.8 min on 16 vCPUs (AMD EPYC).", "Our DFT code, r²SCANh single point (9 atoms, 18 k-points): 8 s on 16 vCPUs (AMD EPYC).", "Our DFT code, r²SCANh DFPT permittivity and Born charges with their ground state (9 atoms, 18 k-points): 54 s on 16 vCPUs (Intel Xeon).", "Together these used 93 vCPU-minutes."]}}